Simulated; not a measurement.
{"formula": "C22H22Cl2CuN2O8S2", "space_group": "P-1", "property": "magnetic ground state among collinear orders", "method": {"name": "r²SCAN+rVV10", "program": "dft", "known_error": "On insulators without a U in our tests, it told rightly whether a magnet has a net moment or is an antiferromagnet in 124 of 135, missed measured ordered moments by 0.4 μB on average, and gave an order to 9 of 22 that really have none. Its competing phases and elements may have used any of our builds. Put on one zero, their energies agreed within 0.13 meV per atom in nine of ten, but about one magnetic run in fifty ended in another state."}, "notes": ["The moments are spins alone, and a site's is that within a sphere whose radius is about 0.4 of its atom's shortest bond.", "Without a U, the gap in r²SCAN+rVV10 of a compound with moments on an open d shell can be several times too narrow."], "caution": "Some of these results are doubtful; see the notes after them.", "structure": {"cell": {"a": 7.689, "b": 8.815, "c": 9.781, "alpha": 66.03, "beta": 87.5, "gamma": 78.88}, "sites": [["N", "2i", 0.1051, 0.1499, 0.0684], ["H", "2i", 0.0003, 0.4732, 0.7121], ["H", "2i", 0.0538, 0.1772, 0.6327], ["H", "2i", 0.2203, 0.2536, 0.694], ["H", "2i", 0.2767, 0.4841, 0.1629], ["H", "2i", 0.3003, 0.5416, 0.6373], ["H", "2i", 0.3013, 0.2538, 0.4499], ["H", "2i", 0.2832, 0.0396, 0.508], ["H", "2i", 0.3464, 0.1159, 0.9746], ["H", "2i", 0.4014, 0.7568, 0.6972], ["H", "2i", 0.4547, 0.0945, 0.5858], ["H", "2i", 0.4633, 0.3266, 0.0254], ["Cu", "1a", 0, 0, 0], ["C", "2i", 0.0024, 0.2303, 0.1461], ["C", "2i", 0.0495, 0.5658, 0.7385], ["C", "2i", 0.0615, 0.3533, 0.1822], ["C", "2i", 0.1653, 0.8097, 0.8064], ["C", "2i", 0.1937, 0.1529, 0.6647], ["C", "2i", 0.2141, 0.6034, 0.6976], ["C", "2i", 0.2311, 0.3894, 0.1373], ["C", "2i", 0.265, 0.1845, 0.0317], ["C", "2i", 0.2723, 0.7261, 0.7318], ["C", "2i", 0.3163, 0.1317, 0.5458], ["C", "2i", 0.3327, 0.304, 0.0631], ["O", "2i", 0.1678, 0.7475, 0.1788], ["O", "2i", 0.2501, 0.8285, 0.3669], ["O", "2i", 0.3427, 0.5458, 0.3888], ["O", "2i", 0.4662, 0.7672, 0.2072], ["S", "2i", 0.2339, 0.9688, 0.8446], ["Cl", "2i", 0.3086, 0.7222, 0.2874]], "relaxed_in": "r²SCAN+rVV10", "starting_structure": "a measured one from the Crystallography Open Database"}, "values": {"magnetic_order": "ferromagnetic", "kind_of_order_is_decided_in_this_method": false, "net_moment_μB_per_formula_unit": 1.0, "magnetisation_T": 0.02, "site_moments_μB": {"N": 0.05, "Cu": 0.56, "S": 0.06}, "list_of_orders": [{"order": "spins opposed in all of the Cu–Cu pairs at 7.69 Å, all at 8.81 Å and none at 9.78 Å", "energy_meV_per_magnetic_atom": -0.1}, {"order": "spins opposed in all of the Cu–Cu pairs at 7.69 Å, all at 8.81 Å and all at 9.78 Å", "energy_meV_per_magnetic_atom": -0.1}, {"order": "spins opposed in all of the Cu–Cu pairs at 7.69 Å, none at 8.81 Å and none at 9.78 Å", "energy_meV_per_magnetic_atom": -0.1}, {"order": "spins opposed in all of the Cu–Cu pairs at 7.69 Å, none at 8.81 Å and all at 9.78 Å", "energy_meV_per_magnetic_atom": -0.1}, {"order": "parallel spins", "energy_meV_per_magnetic_atom": 0}]}, "ground_state": {"method": "r²SCAN+rVV10", "program": "dft", "energy_above_hull_meV_per_atom": 495}, "notes_on_the_results": {"notes": ["By their coarse meshes of k-points, the list's energies can be several meV off.", "Its volume ends 6% smaller than in the measured structure from which it began. The calculation leaves out thermal and zero-point expansion.", "The magnetic order is undecided, since the lowest states are too close to rank with confidence. One of them has opposed spins and no net moment, and the values are for another. The spins lie 7.7 Å or more apart and hardly couple, so they would be paramagnetic at all but the lowest temperatures.", "No state is clearly lower than this one, of those found from nine collinear starts. The list's distances and energies, per Cu, are from rougher runs with fewer k-points, on the structure relaxed from parallel spins. With the full k-points, and relaxed only where that promised a gain, the best other state lies 0.1 meV per Cu lower. That is so slight that parallel spins are shown by convention. The list leaves out further states, from 0.0 up."]}}